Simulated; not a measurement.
{"formula": "MgSb2Se4", "space_group": "C2/m", "property": "lattice thermal conductivity", "of": {"temperature_K": 300}, "method": {"name": "the phonons' Boltzmann equation with three-phonon, four-phonon and isotope scattering, and wave-like tunnelling between branches, on forces from r²SCAN+rVV10", "program": "The DFT code, phono3py 4.13 and FourPhonon 1.3, with our own scripts for the force constants", "known_error": "In our test of r²SCAN+rVV10 near 300 K on 14 crystals of layers or chains, and none of molecules, it was typically a factor of 1.4 from the measured value, and mostly too high."}, "notes": ["The crystal is taken as perfectly ordered, and any mixing of its elements on one kind of site, as in a solid solution, would usually lower the conductivity, and greatly if their masses differ widely.", "The conductivity is a mean over directions, for the perfect lattice as it is at 0 K, whether or not that survives to this temperature.", "The force constants were fitted to the forces in 206 randomly displaced supercells, with Born charges found by perturbation theory with r²SCAN.", "Across weak bonds the value is the least sure: in three layered crystals, other random supercells moved it by 11 to 24%, and the ratio of the best direction to the worst by up to 37%.", "The strongest bonds set the cubic forces' share, which says little of a loosely held atom.", "The carriers' medians are weighted by the heat that each mode carries, and that of the free path needn't be the product of the other two. These medians follow whichever modes still carry the heat, so more scattering can raise them.", "The carriers' speed along a direction is only its part that way, and the figures that name no direction are of the mean.", "Branches are counted from the lowest at each wavevector.", "The phonons' mesh has 1,710 wavevectors, and a listed mode's share of the heat is that of all its equivalent wavevectors together. The modes nearest Γ also stand for the longer waves that the mesh misses, so their shares, and those of the lowest frequencies, depend on the mesh.", "Tunnelling between branches is in the conductivity, and is left out of the shares of the heat and of the medians.", "An element's sites are numbered in the order in which the structure lists them.", "Wavevectors q are in the reciprocal axes of the conventional cell.", "The values leave out spin–orbit coupling.", "The remaining notes are on the crystal's structure and ground state.", "Without spin–orbit coupling, a narrow gap in r²SCAN+rVV10 of a compound of Sb, Te, Hg or Tl can be too wide as well as too narrow."], "caution": "Some of these results are doubtful; see the notes after them.", "structure": {"cell": {"a": 13.222, "b": 3.961, "c": 7.781, "beta": 103.13}, "sites": [["Mg", "2a", 0, 0, 0], ["Sb", "4i", 0.2646, 0, 0.7604], ["Se", "4i", 0.1194, 0, 0.3365], ["Se", "4i", 0.3784, 0, 0.0831]], "relaxed_in": "r²SCAN+rVV10", "starting_structure": "a guess, made by putting other elements into another crystal's structure, and relaxing or resizing it with learned potentials"}, "values": {"conductivity_W_per_m_K": 2.2, "conductivity_by_axis_W_per_m_K": {"a": 1.6, "b": 3.8, "c": 0.96}, "principal_conductivities_W_per_m_K": [0.91, 1.8, 3.8], "isotopically_pure_conductivity_W_per_m_K": 2.2, "conductivity_in_100_nm_grains_W_per_m_K": 1.6, "conductivity_by_axis_within_one_100_nm_grain_W_per_m_K": {"a": 1.1, "b": 3.0, "c": 0.69}, "frequency_below_which_heat_is_carried_in_100_nm_grains_cm-1": {"50%": 39, "90%": 118}, "percent_of_heat_by_the_lowest_three_branches_in_100_nm_grains": 71, "lattice_thermal_diffusivity_mm2_per_s": 1.5, "isochoric_heat_capacity_MJ_per_m3_K": 1.4, "heat_carriers": {"median_free_path_nm": 24, "median_speed_km_per_s": 1.8, "median_lifetime_ps": 12, "percent_of_heat_capacity_that_carries_half_the_heat": 1.7}, "heat_carriers_along_the_best_direction": {"median_speed_km_per_s": 1.5, "median_lifetime_ps": 7.9, "percent_of_heat_capacity_that_carries_half_the_heat": 1.7}, "heat_carriers_along_the_worst_direction": {"median_speed_km_per_s": 0.93, "median_lifetime_ps": 15, "percent_of_heat_capacity_that_carries_half_the_heat": 0.54}, "frequency_below_which_heat_is_carried_cm-1": {"50%": 30, "90%": 97}, "percent_of_heat_by_frequency_cm-1": {"0 to 20": 32, "20 to 40": 31, "40 to 60": 15, "60 to 80": 8, "80 to 100": 4, "100 to 120": 3, "120 to 140": 1, "140 to 160": 2, "over 160": 4}, "percent_of_heat_by_branch": {"1": 33, "2": 24, "3": 22, "4": 3, "5": 3, "6": 3, "7 to 21": 13}, "modes_that_carry_the_most_heat": [{"branch": 3, "at": "q = (0, 1/19, 1/9)", "equivalent_wavevectors": 4, "frequency_cm-1": 19, "speed_km_per_s": 3.5, "lifetime_ps": 49, "percent_of_heat": 2.3}, {"branch": 3, "at": "q = (0, 1/19, 0)", "equivalent_wavevectors": 2, "frequency_cm-1": 18, "speed_km_per_s": 3.9, "lifetime_ps": 56, "percent_of_heat": 1.8}, {"branch": 3, "at": "q = (1/5, 0, 0)", "equivalent_wavevectors": 2, "frequency_cm-1": 15, "speed_km_per_s": 2.8, "lifetime_ps": 72, "percent_of_heat": 1.3}, {"branch": 1, "at": "q = (1/5, 0, −1/9)", "equivalent_wavevectors": 2, "frequency_cm-1": 7, "speed_km_per_s": 2.1, "lifetime_ps": 120, "percent_of_heat": 1.3}, {"branch": 2, "at": "q = (1/5, 1/19, −1/9)", "equivalent_wavevectors": 4, "frequency_cm-1": 14, "speed_km_per_s": 1.8, "lifetime_ps": 95, "percent_of_heat": 1.2}, {"branch": 3, "at": "q = (1/5, 0, −1/9)", "equivalent_wavevectors": 2, "frequency_cm-1": 15, "speed_km_per_s": 2.7, "lifetime_ps": 70, "percent_of_heat": 1.2}, {"branch": 2, "at": "q = (1/5, 1/19, 0)", "equivalent_wavevectors": 4, "frequency_cm-1": 13, "speed_km_per_s": 1.8, "lifetime_ps": 72, "percent_of_heat": 1.0}, {"branch": 3, "at": "q = (0, 0, 1/9)", "equivalent_wavevectors": 2, "frequency_cm-1": 13, "speed_km_per_s": 2.8, "lifetime_ps": 52, "percent_of_heat": 0.9}], "heat_capacity_weighted_anharmonic_linewidth_percent_of_frequency": 2.9, "cubic_forces_at_classical_thermal_displacements_percent_of_harmonic": 19, "four_phonon_percent_of_heat_carrying_phonons_scattering": 6, "tunnelling_percent_of_conductivity": 6}, "ground_state": {"method": "r²SCAN+rVV10", "program": "dft", "energy_above_hull_meV_per_atom": 9, "magnetic_order": "none"}, "notes_on_the_results": {"notes": ["The direction of the lowest principal value lies 15° from c.", "The conductivity would be 7% higher without four-phonon scattering, and 4% lower in the relaxation-time approximation.", "Our own correction for the longest sound waves, which phono3py's mesh samples poorly, gives 8% of the conductivity.", "The grains' walls are taken to scatter every phonon. The conductivity in grains includes 0.12 W/(m K) of tunnelling, which was calculated again with the walls' scattering added to the modes' widths. The values by axis within one grain include tunnelling.", "Tunnelling isn't calculated again for the mean values without four-phonon scattering and with one isotope of each element, but is held at 0.12 W/(m K).", "By the fitted force constants, the lowest optical mode at Γ is 55 cm⁻¹, moving the atoms mostly along b, with 78% of its kinetic energy on Sb and 22% on Se (22% on Se1); and the lowest mode of the waves that double the cell, at q = (0, 0, 1/2), is 11 cm⁻¹, moving the atoms mostly along b, with 57% of its kinetic energy on Se (29% on Se2 and 28% on Se1) and 39% on Sb. Under 40 cm⁻¹ the fit can be off by tens of cm⁻¹, and can hide a weak instability. A mode can be low because its atoms are heavy, so these shares needn't show which atom is held most loosely.", "In its harmonic spectrum, by frozen waves, a mode at Γ or on the zone's boundary is too soft, beside the calculation's noise, to be sure of its frequency or that it's real."]}, "run_times": {"this_property": ["Drawing of randomly displaced supercells: 2 s on 4 vCPUs (AMD EPYC).", "r²SCAN+rVV10 single point, 118 runs: from 6 s (35 atoms, 9 k-points) to 16 s (28 atoms, 15 k-points) on 16 vCPUs (AMD EPYC), summing to 21 min.", "r²SCAN+rVV10 single point, 92 runs: from 11 s (21 atoms, 2×2×2 k-mesh) to 36 s (35 atoms, 5 k-points) on 4 vCPUs (AMD EPYC), summing to 31 min.", "r²SCAN DFPT permittivity and Born charges with their ground state (7 atoms, 120 k-points, further k-points of its own for the field's response): 34 s on 16 vCPUs (AMD EPYC).", "phono3py and FourPhonon, phonon Boltzmann transport with three-phonon scattering and randomly sampled four-phonon processes, after a fit of force constants to given forces (7 atoms, 1,710 three-phonon q-points): 6.5 min on 16 vCPUs (AMD EPYC).", "Together these used 9.6 vCPU-hours."]}}